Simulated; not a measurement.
{"formula": "Na2LiUO4", "space_group": "I4/mmm", "property": "magnetic ground state among collinear orders", "method": {"name": "r²SCAN+U (U = 1 eV on uranium)", "program": "dft", "known_error": "On oxides and halides of Ce and uranium we have tested it on only two measured magnets, which are too few to give its error."}, "notes": ["The moments are spins alone, and a site's is that within a sphere whose radius is about 0.4 of its atom's shortest bond.", "A label such as O2 counts that element's sites, in the structure's order.", "The values with spin–orbit coupling rest on a further run, with no atom moved and the spins started along c. All the others leave it out. A small change in an actinide's spin doesn't show that the coupling matters little.", "The moments on uranium are the spins alone, without the orbital moment, which opposes the spin and is usually as large or larger. The real moments on uranium, and their order, may be quite different, or they may vanish.", "In our tests on UO₂, CeO₂ and CeF₃, the gap in r²SCAN+U was about 1 to 3 eV too narrow (against the measured gaps in Chen and Kaltsoyannis, J. Phys. Chem. C 126, 11426, 2022; Lukens et al., Chemical Science, 2023; and Itoh et al., Journal of Luminescence, 2009).", "With spin–orbit coupling a gap in r²SCAN+U is usually too narrow, so it needn't be nearer the real one than the gap without."], "caution": "Some of these results are doubtful; see the notes after them.", "values": {"magnetic_order": "antiferromagnetic", "kind_of_order_is_decided_in_this_method": true, "net_moment_μB_per_formula_unit": 0.0, "site_moments_μB": {"U": [0.84, -0.84], "O2": [0.04, -0.04]}, "with_spin_orbit": {"sizes_of_spin_moments_μB": {"U": 0.78}}, "without_it_on_the_same_k_points": {"sizes_of_spin_moments_μB": {"U": 0.84}}, "list_of_orders": [{"order": "the ground state's order (spins opposed in all of the U–U pairs at 4.53 Å and half at 5.99 Å)", "energy_meV_per_magnetic_atom": -4.2}, {"order": "spins opposed in half of the U–U pairs at 4.53 Å and half at 5.99 Å", "energy_meV_per_magnetic_atom": -1.9}, {"order": "parallel spins", "energy_meV_per_magnetic_atom": 0}, {"order": "spins opposed in none of the U–U pairs at 4.53 Å and all at 5.99 Å", "energy_meV_per_magnetic_atom": 0.7}]}, "structure": {"cell": {"a": 4.528, "c": 10.124}, "sites": [["Na", "4d", 0, 0.5, 0.25], ["Li", "2a", 0, 0, 0], ["U", "2b", 0, 0, 0.5], ["O", "4c", 0, 0.5, 0], ["O", "4e", 0, 0, 0.3026]], "relaxed_in": "r²SCAN+U (U = 1 eV on uranium)", "starting_structure": "a calculated one, made by putting other elements into a structure from the Materials Project or the Crystallography Open Database and relaxing it with the learned potential PET-OMat"}, "ground_state": {"method": "r²SCAN+U", "program": "dft", "energy_above_hull_meV_per_atom": 24}, "notes_on_the_results": {"notes": ["By their coarse meshes of k-points, the list's energies can be several meV off.", "Spins are opposed in all of the U–U pairs at 4.53 Å and in half at 5.99 Å. The spins form alternating (110) layers, 3.2 Å apart. The pairs that O bridges at over 140° are U–O–U at 4.53 Å (180°), all opposed.", "This is the lowest state found from five collinear starts. The list's distances and energies, per U, are from rougher runs with fewer k-points, on the structure relaxed from parallel spins. With the full k-points, and relaxed only where that promised a gain, this state lies 4.3 meV per U below parallel spins. Relaxing this order promised next to no gain, so its structure is the one to which the parallel start relaxed. The list leaves out the state without moments, which lies at +838.", "The electrons with a U may settle in several states, and this is the lowest that a search found in this cell."]}}